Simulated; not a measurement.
{"material": "Pm-3n V₃Ge(111) on Cmcm Hf₃AlN(001)", "family": "joints between two conductors", "design": {"substrate": "Hf3AlN", "film": "V3Ge", "fit": 1}, "method": "One abrupt interface between two stoichiometric slabs in vacuum, at 0 K, with the film strained to the substrate. Indices are on the axes of each space group's standard setting. Each crystal was relaxed beforehand in r²SCAN+rVV10 in VASP. The learned potential PET-MAD ranked its faces and endings, and with D3 chose the arrangement, and but for magnetic metals and some other magnets set the film's thinning and inner displacements and each slab's far face, which DFT holds as they are. r²SCAN+rVV10 in our DFT code (PAW, 480 eV, dipole correction) relaxed up to 6 Å on each side of the interface, and the same atoms of each slab alone, for up to three pairs of endings. The values are those of the pair with the highest work of separation less the cost of its two cuts, which is the potential's less what the bare slabs gain in DFT.", "check_against_measurements": {"summary": "The works were compared with published values for 30 pairs. The 6 pairs of solid elements, whose values rest on estimated surface energies, were 0.27 J/m² off (root mean square), but the 24 of a metal on a carbide, nitride or boride, mostly measured as liquid drops and then raised by 28% (the median by which the solid metals' calculated surface energies exceed their liquids' measured surface tensions), were 1.3 J/m² too high on average, and their differences hardly beat predicting none (1.15 against 1.26 J/m²). The work functions of 41 faces, nearly all of elements, were 0.31 eV off, and 0.11 eV too low on average. Works between other compounds, and the distance, are unchecked. About a fifth of the library was added after this comparison: most of its magnets, ordered alloys and semimetals, every crystal of over 24 atoms, and those with Pr, Nd or a noble gas.", "properties": {"work of separation": {"bar": "missed, with an error in a change of 1.18 J/m², against a bar of 0.45 and 1.44 for predicting no change", "least_change_taken_as_resolved": "1.45 J/m²"}, "contact potential": {"bar": "missed, with an error in a change of 0.41 eV, against a bar of 0.30 and 0.82 for predicting no change", "least_change_taken_as_resolved": "0.45 eV"}}}, "warnings": ["V₃Ge is taken to have no magnetic order, and so has no spin here, whether or not r²SCAN would give it a moment.", "Nothing tests how far the two crystals would react in time, or whether this interface could be grown. Other faces, endings or oxygen contents can give very different values."], "caution": "Some of these results are doubtful; see the notes after them.", "substrate": {"formula": "Hf3AlN", "space_group": "Cmcm", "lattice_lengths_A": [3.295, 11.325, 8.834], "face": "(001)", "cells_in_the_ending": 1, "outer_planes_before_relaxing": "Hf, N at 0.4 Å, Hf at 0.7 Å, HfAl at 2.6 Å", "on_the_relaxed_bare_face": "each element's outermost atom lies at a depth of 0.0 Å for Hf, 0.2 Å for N and 2.5 Å for Al", "bare_work_function_eV": 3.69}, "film": {"formula": "V3Ge", "space_group": "Pm-3n", "lattice_lengths_A": [4.73, 4.73, 4.73], "face": "(111)", "cells_in_the_ending": 1, "outer_planes_before_relaxing": "V₃, Ge at 0.7 Å, V₃ at 1.4 Å, Ge at 2.0 Å", "on_the_relaxed_bare_face": "each element's outermost atom lies at a depth of 0.0 Å for V and 0.6 Å for Ge", "note": "The lattice lengths are the unstrained crystal's, and the bare levels the strained film's.", "bare_work_function_eV": 3.91}, "fit": "2 cells of V₃Ge(111) on 4 of Hf₃AlN(001), with [10-1] along [100], in 74.6 Å² and 132 atoms; the film is strained by −1.5% and −2.2% in the plane and +1.9% along its normal", "values": {"work_of_separation_J_per_m2": 4.0, "shortest_distance_across_A": 1.98, "contact_potential_eV": 0.22}, "standard_errors": {}, "definitions": {"work_of_separation_J_per_m2": "The energy to part the interface into two relaxed slabs, with the film still strained.", "shortest_distance_across_A": "The shortest distance between an atom of the substrate and one of the film.", "contact_potential_eV": "The film's work function less the substrate's, on the bare faces that join."}, "search": ["the learned potential PET-MAD, with D3's dispersion, relaxed 64 placings of 4 pairs of endings, and has a work of separation of 4.39 J/m² for this one", "Hf₃AlN ends, before relaxing and in one cell of its face, in Hf, N at 0.4 Å, Hf at 0.7 Å, HfAl at 2.6 Å", "V₃Ge ends, before relaxing and in one cell of its face, in V₃, Ge at 0.7 Å, V₃ at 1.4 Å, Ge at 2.0 Å"], "other_endings": ["in the same DFT with Hf₃AlN ending in HfAl, Hf at 1.8 Å, N at 2.2 Å, Hf at 2.6 Å, which ranks 0.20 J/m² behind: contact potential −0.08 eV and work of separation 3.81 J/m², with a bare work function of 3.99 eV for Hf₃AlN and V–Al nearest across (its joined cell's furthest atom, of V, moved 0.69 Å)", "in the same DFT with V₃Ge ending in Ge, V₃ at 0.7 Å, Ge at 1.4 Å, V₃ at 2.0 Å, which ranks 0.31 J/m² behind: contact potential +0.44 eV and work of separation 3.71 J/m², with a bare work function of 4.14 eV for V₃Ge and V–N nearest across (its joined cell's furthest atom, of V, moved 0.81 Å)"], "bonding": "shortest distance across 1.98 Å (V–N, the film's atom first); contacts within 1.17 times their covalent radii and 0.7 Å of both atoms' shortest: V–N 5.4 per nm² at 1.98–2.13 Å, V–Hf 21.4 per nm² at 2.53–3.49 Å, Ge–Hf 5.4 per nm² at 2.75–3.01 Å", "structure": {"cell_A": [[-6.59, 0.0, 0.0], [0.0, -11.325, 0.0], [0.0, 0.0, 38.4]], "symbols": "Hf Al Hf N Hf Hf Al Hf N Hf Hf Al Hf N Hf Hf Al Hf N Hf Hf Al Hf N Hf Hf Al Hf N Hf Hf Al Hf N Hf Hf Al Hf N Hf Hf Al Hf N Hf Hf Al Hf N Hf Hf Al Hf N Hf Hf Al Hf N Hf Ge V V V Ge V V V Ge V V V Ge V V V Ge V V V Ge V V V Ge V V V Ge V V V Ge V V V Ge V V V Ge V V V Ge V V V Ge V V V Ge V V V Ge V V V Ge V V V Ge V V V Ge V V V", "substrate_atoms": 60, "positions_from_the_learned_potential_A": [[-3.3, -0.5, 7.06], [-1.65, -2.88, 6.82], [-3.3, -4.2, 8.78], [-4.94, -5.68, 9.19], [-1.65, -1.47, 9.52], [-1.65, -5.19, 11.36], [-3.29, -2.88, 11.37], [-1.65, -1.46, 13.2], [-4.94, -5.66, 13.57], [-3.29, -4.21, 13.89], [-3.32, -0.48, 15.75], [-1.74, -2.83, 15.79], [-3.13, -4.16, 17.93], [-4.87, -5.58, 17.97], [-1.71, -1.39, 18.32], [-1.65, -6.16, 7.06], [-6.59, -8.54, 6.82], [-1.65, -9.87, 8.78], [-3.3, -0.01, 9.19], [-0.0, -7.13, 9.52], [-6.59, -10.85, 11.36], [-1.65, -8.54, 11.37], [-6.59, -7.12, 13.2], [-3.29, 0.0, 13.57], [-1.65, -9.87, 13.95], [-1.64, -6.16, 15.79], [-6.57, -8.43, 15.75], [-1.75, -9.85, 17.58], [-3.4, -0.06, 17.88], [-6.38, -7.2, 18.32], [-0.0, -0.5, 7.06], [-4.94, -2.88, 6.82], [-0.0, -4.2, 8.78], [-1.65, -5.68, 9.19], [-4.94, -1.47, 9.52], [-4.94, -5.19, 11.36], [-6.59, -2.88, 11.37], [-4.94, -1.46, 13.2], [-1.65, -5.66, 13.57], [-6.59, -4.19, 13.97], [-0.02, -0.55, 15.73], [-4.84, -2.84, 15.82], [-0.0, -4.2, 17.56], [-1.54, -5.77, 17.97], [-5.12, -1.54, 18.44], [-4.94, -6.16, 7.06], [-3.29, -8.54, 6.82], [-4.94, -9.87, 8.78], [-0.0, -0.01, 9.19], [-3.3, -7.13, 9.52], [-3.29, -10.85, 11.36], [-4.94, -8.54, 11.37], [-3.29, -7.12, 13.2], [0.0, 0.0, 13.57], [-4.95, -9.88, 13.94], [-4.88, -6.06, 15.79], [-3.33, -8.41, 15.78], [-4.98, -9.9, 17.58], [-0.05, -0.01, 17.86], [-3.29, -7.04, 18.52], [-0.01, -0.74, 31.58], [-4.18, -3.96, 30.91], [-1.71, -2.71, 30.91], [-4.04, -1.22, 30.91], [-0.02, -4.52, 30.19], [-2.56, -4.94, 29.62], [-4.96, -6.49, 29.62], [-5.69, -2.11, 29.62], [-3.31, -2.63, 28.84], [-0.85, -5.93, 28.2], [-4.95, -4.53, 28.2], [-0.84, -3.09, 28.21], [-0.01, -0.74, 27.53], [-2.48, -1.21, 26.82], [-4.95, -2.62, 26.82], [-2.49, -4.04, 26.82], [-0.01, -4.51, 26.15], [-0.83, -2.13, 25.45], [-4.98, -0.74, 25.46], [-4.13, -5.0, 25.46], [-3.31, -2.64, 24.75], [-5.77, -3.12, 24.06], [-1.66, -4.5, 24.06], [-5.78, -5.91, 24.07], [-0.01, -0.79, 23.42], [-4.08, -3.99, 22.6], [-1.71, -2.59, 22.61], [-4.08, -1.28, 22.63], [-6.58, -4.53, 22.06], [-2.58, -5.1, 21.15], [-1.55, -0.64, 21.26], [-5.82, -2.1, 21.24], [-3.34, -2.58, 20.43], [-1.07, -5.72, 19.98], [-5.11, -4.62, 19.84], [-0.86, -3.23, 20.09], [-3.3, -6.41, 31.58], [-0.89, -9.62, 30.91], [-5.01, -8.37, 30.91], [-0.75, -6.88, 30.91], [-3.31, -10.18, 30.19], [-5.86, -10.6, 29.62], [-1.67, -0.83, 29.62], [-2.4, -7.78, 29.62], [-0.02, -8.29, 28.84], [-4.15, -0.27, 28.2], [-1.66, -10.19, 28.2], [-4.13, -8.75, 28.21], [-3.31, -6.4, 27.53], [-5.77, -6.88, 26.82], [-1.66, -8.28, 26.82], [-5.78, -9.71, 26.82], [-3.31, -10.17, 26.15], [-4.12, -7.79, 25.45], [-1.68, -6.4, 25.46], [-0.83, -10.66, 25.46], [-0.01, -8.28, 24.78], [-2.47, -8.74, 24.1], [-4.96, -10.18, 24.12], [-2.47, -0.28, 24.12], [-3.34, -6.38, 23.37], [-0.76, -9.73, 22.75], [-4.97, -8.25, 22.73], [-0.92, -6.87, 22.76], [-3.23, -10.16, 22.18], [-5.56, -10.79, 21.49], [-4.99, -6.44, 21.26], [-2.62, -7.89, 21.25], [-0.18, -8.2, 20.82], [-3.49, -11.1, 19.86], [-0.25, -10.47, 19.7], [-4.5, -8.91, 20.14]], "relaxed_positions_A": [[-3.3, -0.5, 7.06], [-1.65, -2.88, 6.82], [-3.3, -4.2, 8.78], [-4.94, -5.68, 9.19], [-1.65, -1.47, 9.52], [-1.65, -5.19, 11.36], [-3.29, -2.88, 11.37], [-1.65, -1.46, 13.2], [-4.94, -5.66, 13.57], [-3.29, -4.21, 13.91], [-3.32, -0.52, 15.76], [-1.71, -2.84, 15.78], [-3.13, -4.16, 17.9], [-4.87, -5.59, 17.99], [-1.71, -1.4, 18.33], [-1.65, -6.16, 7.06], [-6.59, -8.54, 6.82], [-1.65, -9.87, 8.78], [-3.3, -0.01, 9.19], [-0.0, -7.13, 9.52], [-6.59, -10.85, 11.36], [-1.65, -8.54, 11.37], [-6.59, -7.12, 13.2], [-3.29, 0.0, 13.57], [-1.65, -9.86, 13.96], [-1.63, -6.14, 15.81], [-6.58, -8.42, 15.75], [-1.75, -9.87, 17.55], [-3.43, -0.06, 17.9], [-6.36, -7.24, 18.35], [-0.0, -0.5, 7.06], [-4.94, -2.88, 6.82], [-0.0, -4.2, 8.78], [-1.65, -5.68, 9.19], [-4.94, -1.47, 9.52], [-4.94, -5.19, 11.36], [-6.59, -2.88, 11.37], [-4.94, -1.46, 13.2], [-1.65, -5.66, 13.57], [-6.59, -4.19, 13.96], [-0.03, -0.55, 15.75], [-4.87, -2.84, 15.83], [0.0, -4.19, 17.6], [-1.54, -5.77, 18.0], [-5.15, -1.55, 18.51], [-4.94, -6.16, 7.06], [-3.29, -8.54, 6.82], [-4.94, -9.87, 8.78], [-0.0, -0.01, 9.19], [-3.3, -7.13, 9.52], [-3.29, -10.85, 11.36], [-4.94, -8.54, 11.37], [-3.29, -7.12, 13.2], [0.0, 0.0, 13.57], [-4.95, -9.87, 13.95], [-4.9, -6.07, 15.81], [-3.34, -8.39, 15.77], [-4.98, -9.89, 17.56], [-0.06, -0.0, 17.87], [-3.28, -7.07, 18.48], [0.01, -0.73, 31.63], [-4.17, -3.95, 30.96], [-1.7, -2.7, 30.96], [-4.03, -1.21, 30.96], [-0.0, -4.51, 30.24], [-2.55, -4.93, 29.67], [-4.94, -6.48, 29.67], [-5.68, -2.1, 29.67], [-3.29, -2.62, 28.88], [-0.84, -5.92, 28.25], [-4.94, -4.52, 28.25], [-0.82, -3.08, 28.25], [0.0, -0.73, 27.58], [-2.46, -1.21, 26.87], [-4.94, -2.61, 26.87], [-2.47, -4.03, 26.87], [0.0, -4.5, 26.2], [-0.81, -2.12, 25.5], [-4.96, -0.73, 25.51], [-4.11, -4.99, 25.51], [-3.29, -2.62, 24.79], [-5.76, -3.13, 24.08], [-1.65, -4.51, 24.09], [-5.76, -5.92, 24.11], [0.01, -0.78, 23.46], [-4.08, -3.99, 22.65], [-1.69, -2.6, 22.64], [-4.07, -1.23, 22.67], [-6.56, -4.57, 22.09], [-2.57, -5.07, 21.22], [-1.5, -0.62, 21.25], [-5.79, -2.15, 21.32], [-3.32, -2.57, 20.45], [-1.02, -5.76, 19.99], [-5.07, -4.61, 19.87], [-0.84, -3.26, 20.12], [-3.29, -6.4, 31.63], [-0.87, -9.61, 30.96], [-4.99, -8.36, 30.96], [-0.73, -6.87, 30.96], [-3.3, -10.17, 30.24], [-5.84, -10.59, 29.67], [-1.65, -0.82, 29.67], [-2.38, -7.77, 29.67], [0.0, -8.28, 28.88], [-4.13, -0.26, 28.25], [-1.64, -10.18, 28.25], [-4.11, -8.74, 28.25], [-3.29, -6.39, 27.58], [-5.76, -6.87, 26.87], [-1.64, -8.27, 26.87], [-5.77, -9.7, 26.87], [-3.29, -10.16, 26.2], [-4.11, -7.79, 25.5], [-1.67, -6.39, 25.51], [-0.81, -10.66, 25.51], [0.0, -8.27, 24.84], [-2.44, -8.73, 24.13], [-4.94, -10.16, 24.14], [-2.45, -0.27, 24.14], [-3.32, -6.37, 23.42], [-0.75, -9.74, 22.82], [-4.97, -8.26, 22.81], [-0.91, -6.88, 22.81], [-3.2, -10.12, 22.18], [-5.56, -10.76, 21.49], [-4.92, -6.49, 21.29], [-2.57, -7.84, 21.22], [-0.13, -8.23, 20.89], [-3.46, -11.06, 19.85], [-0.27, -10.42, 19.69], [-4.47, -8.87, 20.13]], "largest_force_eV_per_A": 0.013}, "notes_on_the_results": {"warnings": ["The joined cell has rearranged, moving an atom of V in V₃Ge by 1.4 Å, and another search could end elsewhere."]}, "run_times": ["structure search with the learned potential PET-MAD and D3 (132 atoms): 322 s on 16 vCPUs (AMD EPYC).", "r²SCAN+rVV10 relaxation of a slab in our DFT code, 7 runs (60 to 132 atoms): 135 to 2,829 s each on 16 vCPUs (Intel Xeon).", "r²SCAN+rVV10 single point of a slab in our DFT code, 3 runs (132 atoms): 257 to 297 s each on 60 vCPUs (AMD EPYC).", "r²SCAN+rVV10 single point of a slab in our DFT code, 4 runs (60 to 72 atoms): 181 to 267 s each on 16 vCPUs (Intel Xeon)."]}